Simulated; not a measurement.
{"formula": "Ti4MnFe3", "space_group": "P4/mmm", "property": "magnetic ordering temperature, exchange couplings and magnons", "method": {"name": "r²SCAN linear response, with a classical Monte Carlo", "program": "The DFT code and UppASD 6.0.2"}, "notes": ["The spins are turned slightly, with all the electrons free to relax, and the energy is mapped on E = −Σ J e·e over pairs of unit vectors, so a positive J favours parallel spins.", "The Curie–Weiss temperature is much rougher than an ordering temperature, and can have the wrong sign where couplings compete.", "A coupling's neighbours are the number of such pairs that an atom of its first site has, on average.", "An element's sites are numbered as they come in the structure.", "The remaining notes are on the crystal's structure and ground state.", "r²SCAN puts the magnetic metals Cr, Fe and Co too low in energy beside many of their compounds, so one that has been made can seem unstable, most of all where that element is among its competing phases.", "r²SCAN can give a metal moments that are too large, or that the real one lacks, and can choose the wrong order."], "caution": "Some of these results are doubtful; see the notes after them.", "values": {"neel_temperature_K": 405, "mean_field_temperature_K": 702, "curie_weiss_temperature_K": 693, "model_keeps_the_order": true, "magnon_bandwidth_meV": 456, "mean_spins_by_hirshfeld_partitioning_μB": {"Mn": 1.22}, "chief_couplings": [{"pair": "Mn–Mn", "distance_Å": 2.94, "neighbours": 4, "spins": "parallel", "J_meV": 32.4}, {"pair": "Mn–Mn", "distance_Å": 4.16, "neighbours": 4, "spins": "parallel", "J_meV": 7.5}, {"pair": "Mn–Mn", "distance_Å": 5.89, "neighbours": 4, "spins": "parallel", "J_meV": 2.4}, {"pair": "Mn–Mn", "distance_Å": 6.59, "neighbours": 8, "spins": "parallel", "J_meV": 1.2}, {"pair": "Mn–Mn", "distance_Å": 11.84, "neighbours": 2, "spins": "opposed", "J_meV": -0.48}]}, "structure": {"cell": {"a": 2.945, "c": 11.838}, "sites": [["Ti", "2g", 0, 0, 0.1268], ["Ti", "2g", 0, 0, 0.3756], ["Mn", "1c", 0.5, 0.5, 0], ["Fe", "1d", 0.5, 0.5, 0.5], ["Fe", "2h", 0.5, 0.5, 0.2533]], "relaxed_in": "r²SCAN", "starting_structure": "a calculated one from the Alexandria database"}, "ground_state": {"method": "r²SCAN", "program": "dft", "energy_above_hull_meV_per_atom": 8, "magnetic_order": "antiferromagnetic", "kind_of_order_is_decided_in_this_method": false}, "notes_on_the_results": {"notes": ["In this calculation it is a metal. The moments on Ti1 (0.42 μB), Ti2 (0.10 μB) and Fe2 (0.21 μB) count as induced, and not as spins. Induced moments are by Hirshfeld's partitioning. The spins of Mn are given the atoms' own moments, by Hirshfeld's partitioning, since the DFT code's figure for the moment that turns with each is much smaller, or of the other sign. The magnons depend on that choice, and are rough.", "All of one atom's couplings add up to: Mn +182 meV. In such a sum each counts as positive where it favours this order. The model fades them out between 12 and 24 Å, and each sum is of the faded ones, though the chief couplings are given whole. In the model, parallel spins lie 1.2 meV per spin above this order, with the structure held.", "In the model this order is stable against every small turn, so no spiral, canting or other order lies lower.", "In one direction its order has next to no stiffness, since its layers or chains are hardly coupled or since couplings cancel, and a lone layer or chain of such spins never quite orders. So the Monte Carlo's figure is only an estimate: the temperature at which the order spreads across the finite sample that was simulated, or across one of its layers. Whether and where the real crystal orders would depend on its anisotropy and on quantum fluctuations, which are left out.", "The magnons are from linear spin-wave theory without anisotropy, and long waves travel at 9.9 km/s in the fastest direction. The long waves' speed in the slowest direction couldn't be settled. But the long waves depend too much on distant couplings for that to be given as a value. The higher magnons would be broadened by the electrons' spin flips.", "The response is on a k-mesh of 867 points, with a smearing of 0.1 eV.", "A metal's distant couplings converge slowly. In our test on 142 metals of up to 16 atoms, by the force theorem, a k-mesh 1.5 times as fine, with the couplings faded out by 36 Å, changed the mean-field temperature by a median 1%. It changed those stiffnesses and magnon speeds that we would give as values by a median 3%, and one in ten by over 14%, and it reversed the order's stability against small turns in 9 of the metals.", "The remaining notes are on the crystal's structure and ground state.", "The magnetic order is undecided, since the lowest states are too close to rank with confidence."]}, "run_times": {"this_property": ["r²SCAN single point (16 atoms, 98 k-points, spin-polarised, light settings): 20 s on 4 vCPUs (AMD EPYC).", "r²SCAN single point with exchange couplings (16 atoms, 867 k-points, spin-polarised): 26 min on 16 vCPUs (Intel Xeon).", "UppASD, classical Heisenberg Monte Carlo temperature scan with the model's ground state and spin waves (2 spins and 544 couplings per cell, supercells of some thousands of spins): 8.8 min on 2 vCPUs (AMD EPYC).", "Together these used 7.1 vCPU-hours."]}}